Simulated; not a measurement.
{"formula": "Y4SnCBi", "space_group": "Cmcm", "property": "optical response and colour of a metal", "method": {"name": "r²SCAN", "program": "dft", "known_error": "In our tests on 21 metals, its reflectance near 633 nm missed the measured one by 4 percentage points in the median, but by 19 to 28 in copper, TiN and AuAl₂, and in an earlier test by 38 in VN."}, "notes": ["The spectrum is that of independent particles, without local fields or spin–orbit coupling. The free electrons' damping isn't calculated, but taken as 0.1 eV. The transitions between bands are smeared by 0.1 eV, and their lifetimes, which would smooth peaks and dips, are left out.", "A reflectance is a flat surface's at normal incidence, and the colour is that of its mirror reflection in daylight. They and ε are means over polarisations. The film is free-standing and has that mean ε, and the sunlight is AM1.5G. The sphere is far smaller than the wavelength, and a value for a range is a mean over photon energy.", "The lowest plasmon is taken as the first energy at which ε₁ rises through zero with an ε₂ under 2, or under 5 if that zero is sharp. The strongest peak of energy loss can lie far higher. Over 8 eV ε₁ often grazes zero, so the plasmon can be many eV wide, and another zero could have counted. Its energy hasn't been tested against measurement."], "values": {"unscreened_plasma_energy_of_free_electrons_eV": 2.34, "polarisation_of_plasmon_and_onset": "none, as they are those of the mean ε", "lowest_plasmon_eV": 14.1, "interband_onset_eV": null, "reflectance_percent": {"450 nm": 39, "550 nm": 41, "633 nm": 39, "650 nm": 39}, "permittivity_at_633_nm": {"ε1": 8.9, "ε2": 12}, "interband_ε2": {"0.5 eV": 28, "0.75 eV": 23, "1 eV": 15, "1.25 eV": 11, "1.5 eV": 9.6, "2 eV": 12, "3 eV": 11, "5 eV": 9.0}, "colour_CIELAB": {"L*": 70, "a*": -2, "b*": 2, "C*": 3}, "sunlight_absorbed_by_an_opaque_piece_percent": 58, "daylight_through_a_10_nm_film_percent": 33, "width_of_hyperbolic_range_eV": 0.0, "absorption_of_a_small_sphere_in_water_um2_per_um3": {"400 to 700 nm": 14, "700 to 1350 nm": 7.5}, "mean_interband_ε2_from_800_to_2500_nm": 17}, "structure": {"cell": {"a": 6.814, "b": 15.904, "c": 6.82}, "sites": [["Y", "4c", 0, 0.0906, 0.25], ["Y", "4c", 0, 0.4051, 0.25], ["Y", "8d", 0.25, 0.25, 0], ["Sn", "4c", 0, 0.891, 0.25], ["C", "4c", 0, 0.2496, 0.25], ["Bi", "4c", 0, 0.6058, 0.25]], "relaxed_in": "r²SCAN", "starting_structure": "a calculated one from the Alexandria database"}, "ground_state": {"method": "r²SCAN", "program": "dft", "energy_above_hull_meV_per_atom": 42, "magnetic_order": "none"}, "notes_on_the_results": {"notes": ["The free electrons' plasma energy is 2.34 eV (2.3 along a, 2.3 along b and 2.4 along c). The mean ε₁ first rises through zero at 0.93 eV, but with an ε₂ of 18 that is too damped to count as a plasmon. The lowest zero that is sharp, or has little loss, is the plasmon at 14.10 eV.", "Up to 8 eV, the mean ε₂ of the transitions between bands has a local peak of 13 at 2.2 eV. It is already over 1 at 0.3 eV, the lowest energy that is looked at, so no onset is given. A clear window, in which it stays under 1 just above the plasmon, is looked for only where the plasmon lies under 5 eV.", "At 633 nm, depending on the polarisation, it reflects 39% along a, 42% along b and 38% along c, a contrast of 4 points.", "The absorption of a small sphere of it in water has no strong, clear peak between 0.5 and 5 eV, but rises to 54 μm² per μm³ by 5 eV. The sphere's plasmon needs ε₁ near −3.5 and a small ε₂.", "From 3.98 eV to 5.76 eV, ε₁ is negative for one polarisation and positive for another, and that is the widest of several such stretches. But to count as hyperbolic it has to be larger in size than ε₂ in both, and no such range is 0.05 eV wide. Within that stretch it comes nearest at 4.97 eV, where ε is −2.2 + 8.8i along a, 2.3 + 9.4i along b and −1.7 + 8.8i along c."]}, "run_times": {"this_property": ["r²SCAN single point with independent-particle optics (14 atoms, 200 k-points, 100-point k-mesh for the optics, 221 bands, k·p interpolation between the k-points): 28 s on 16 vCPUs (AMD EPYC)."]}}